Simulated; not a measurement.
{"formula": "BaLaCoNbO6", "space_group": "P1", "property": "band gap and magnetic moments under pressure", "method": {"name": "r²SCAN+U (U = 2.3 eV on Co), from cells of slightly less and more volume with the shape and atoms relaxed, at 0 K", "program": "dft", "known_error": "In our tests of r²SCAN on nine mostly stiff crystals without moments, the gap's dE/d ln V was on average 1.0 eV from the measured one and its dE/dP 7 meV per GPa, though a soft crystal's error per GPa can be many times that, and those tests say nothing of a magnet's slopes."}, "notes": ["The remaining notes are on the crystal's structure and ground state.", "In our tests on oxides, the gap in r²SCAN with a U missed measured ones by 0.5 eV on average, and was about as often too wide as too narrow.", "r²SCAN+U can choose the wrong magnetic order, or give one to a crystal that really has none."], "structure": {"cell": {"a": 5.691, "b": 5.704, "c": 5.729, "alpha": 119.77, "beta": 119.71, "gamma": 90.15}, "sites": [["Ba", "1a", 0, 0, 0], ["La", "1a", 0.4925, 0.5171, 0.0044], ["Co", "1a", 0.2523, 0.7521, 0.5028], ["Nb", "1a", 0.7529, 0.2512, 0.5019], ["O", "1a", 0.0313, 0.4478, 0.496], ["O", "1a", 0.032, 0.505, 0.988], ["O", "1a", 0.4921, 0.97, 0.0157], ["O", "1a", 0.498, 0.0973, 0.5784], ["O", "1a", 0.5379, 0.5172, 0.4672], ["O", "1a", 0.9293, 0.9413, 0.4674]], "relaxed_in": "r²SCAN+U (U = 2.3 eV on Co)", "starting_structure": "a calculated one from the Alexandria database"}, "values": {"gap_slope_with_pressure_meV_per_GPa": -22.3, "gap_slope_with_log_volume_eV": 3.27, "least_direct_gap_slope_with_log_volume_eV": 3.11, "log_moment_slope_with_log_volume": 0.0, "hydrostatic_bulk_modulus_GPa": 146}, "ground_state": {"method": "r²SCAN+U", "program": "dft", "energy_above_hull_meV_per_atom": 26, "band_gap_eV": 2.84, "magnetic_order": "antiferromagnetic"}, "notes_on_the_results": {"notes": ["With 2% less and more volume (steps of 0.02 in ln V), and the shape and atoms relaxed, in the same magnetic order, the pressure changes by +3.07 and −2.78 GPa, which is a bulk modulus of 146 GPa. Each 1% of volume changes a by 0.39%, b by 0.38% and c by 0.33%, and the angles too.", "The r²SCAN+U gap changes by −67 meV when squeezed and by +64 meV when stretched, so dE/d ln V is 3.27 eV and dE/dP is −22.3 meV per GPa.", "The least direct gap changes by −62 meV when squeezed and by +62 meV when stretched, so its dE/d ln V is 3.11 eV and its dE/dP is −21.3 meV per GPa.", "The integral of the spin density's size, which is 0.30 μB per atom, changes by −0.01% when squeezed and by 0.00% when stretched, so d ln m/d ln V is 0.00."]}, "run_times": {"this_property": ["r²SCAN+U relaxation in a fixed cell, 9 runs (20 atoms, 168 k-points, spin-polarised): from 2.7 min (4 steps) to 4.5 min (5 steps) on 16 vCPUs (AMD EPYC), summing to 34 min.", "r²SCAN+U single point with band energies, 3 runs (20 atoms, 168 k-points, bands at 97 k-points, spin-polarised): 78 to 90 s each on 16 vCPUs (AMD EPYC), summing to 4.1 min.", "Together these used 10 vCPU-hours."]}}